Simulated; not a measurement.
{"formula": "Sc3Rh2Ga4", "space_group": "C2/m", "property": "plasma frequency and Fermi velocity", "method": {"name": "r²SCAN", "program": "The DFT code and BoltzTraP2 26.3.1", "known_error": "In our tests on 28 metals, its plasma frequencies missed the measured ones by 13% in the median and were mostly too high, most of all in the magnets Fe and FeSn, at 1.7 and 2.6 times the measured."}, "notes": ["BoltzTraP2 interpolated the bands from 2806 irreducible k-points. The sums over the Fermi surface are at 300 K, without spin–orbit coupling. The plasma frequency is Drude's, unscreened. All electrons are taken to have one mean free path λ, which isn't calculated. Correlations that make electrons heavier are left out."], "values": {"plasma_frequency_eV": 3.82, "rms_fermi_velocity_1e5_m_per_s": 4.39, "resistivity_times_mean_free_path_1e-16_ohm_m2": 15.9, "lowest_plasma_frequency_eV": 3.56, "highest_plasma_frequency_eV": 4.11, "resistivity_times_mean_free_path_along_best_axis_1e-16_ohm_m2": 14.8, "resistivity_times_mean_free_path_along_worst_axis_1e-16_ohm_m2": 18.0}, "structure": {"cell": {"a": 9.909, "b": 4.383, "c": 8.067, "beta": 119.31}, "sites": [["Sc", "2a", 0, 0, 0], ["Sc", "4i", 0.333, 0, 0.3383], ["Rh", "4i", 0.3932, 0, 0.725], ["Ga", "4i", 0.0749, 0, 0.4042], ["Ga", "4i", 0.31, 0, 0.9724]], "relaxed_in": "r²SCAN", "starting_structure": "a calculated one from the Alexandria database"}, "ground_state": {"method": "r²SCAN", "program": "dft", "energy_above_hull_meV_per_atom": 40, "magnetic_order": "none"}, "notes_on_the_results": {"notes": ["The plasma frequency is 4.11 eV along b, 3.75 at 19° from the normal to the bc plane and 3.56 at 19° from c, with a root mean square of 3.82. On their own k-mesh, these sums have 0.49 states per eV and atom at the Fermi level.", "The resistivity times λ is 14.8 × 10⁻¹⁶ Ω m² along b, 15.2 at 17° from the normal to the bc plane and 18.0 at 17° from c, with a harmonic mean of 15.9."]}, "run_times": {"this_property": ["r²SCAN single point with band energies, 8 runs (9 atoms, 288 k-points): from 10 s (bands at 134 k-points) to 27 s (bands at 1,403 k-points) on 16 vCPUs (AMD EPYC), summing to 2.5 min.", "BoltzTraP2, band interpolation and Boltzmann transport, 4 runs (9 atoms, 5 bands): from 4 s (134 irreducible k-points) to 42 s (2,806 irreducible k-points) on 4 vCPUs (AMD EPYC), summing to 60 s.", "Together these used 43 vCPU-minutes."]}}